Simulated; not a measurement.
{"formula": "Cd2OSe", "space_group": "Pnma", "property": "lattice thermal conductivity", "of": {"temperature_K": 300}, "method": {"name": "the phonons' Boltzmann equation with three-phonon, four-phonon and isotope scattering but none by electrons, and wave-like tunnelling between branches, on forces from r²SCAN", "program": "The DFT code, phono3py 4.13 and FourPhonon 1.3, with our own scripts for the force constants", "known_error": "In our test of r²SCAN near 300 K on 7 crystals with such strongly damped phonons, it was typically a factor of 1.4 from the measured value, and mostly too low. None of those was a metal or a magnet, or held hydrogen."}, "notes": ["The crystal is taken as perfectly ordered, and any mixing of its elements on one kind of site, as in a solid solution, would usually lower the conductivity, and greatly if their masses differ widely.", "The conductivity is a mean over directions, for the perfect lattice as it is at 0 K, whether or not that survives to this temperature.", "The force constants were fitted to the forces in 86 randomly displaced supercells, without the long-range forces of Born charges, which need a gap.", "In r²SCAN the crystal has no gap, or one of under 0.1 eV. Heat that electrons carry, which is most of a good metal's, is left out, and so is their scattering of phonons. In our test, InAs, InSb and black phosphorus, whose calculated gaps are under 0.1 eV, came within 13% of their measured conductivities. Cu, TiC and θ-TaN came within 15% of the lattice's part in published calculations that have that scattering, but W was 4 times as high. Al was about 2 to 3.5 times as high as published even without it. TiN, HfN, TaC and NbC, which were checked for their high values, were 4 to 9 times as high as published lattice parts.", "The strongest bonds set the cubic forces' share, which says little of a loosely held atom.", "The carriers' medians are weighted by the heat that each mode carries, and that of the free path needn't be the product of the other two. These medians follow whichever modes still carry the heat, so more scattering can raise them.", "Branches are counted from the lowest at each wavevector.", "The phonons' mesh has 405 wavevectors, and a listed mode's share of the heat is that of all its equivalent wavevectors together. The modes nearest Γ also stand for the longer waves that the mesh misses, so their shares, and those of the lowest frequencies, depend on the mesh. The four-phonon rates are sampled at random, so the lifetime and share of a mode that is scattered mostly that way can be far off.", "Tunnelling between branches is in the conductivity, and is left out of the shares of the heat and of the medians.", "An element's sites are numbered in the order in which the structure lists them.", "The heat capacity and the diffusivity too are the vibrations' alone.", "The supercells' electrons are smeared by 0.2 eV, which weakens any anomaly that comes from the Fermi surface.", "Wavevectors q are in the reciprocal axes of the conventional cell."], "caution": "Some of these results are doubtful; see the notes after them.", "structure": {"cell": {"a": 6.108, "b": 3.805, "c": 13.996}, "sites": [["Cd", "4c", 0.1328, 0.25, 0.1899], ["Cd", "4c", 0.2915, 0.25, 0.9127], ["O", "4c", 0.2764, 0.25, 0.3299], ["Se", "4c", 0.2359, 0.25, 0.5706]], "relaxed_in": "r²SCAN", "starting_structure": "a calculated one from the Open Quantum Materials Database"}, "values": {"conductivity_W_per_m_K": 1.2, "conductivity_by_axis_W_per_m_K": {"a": 0.9, "b": 1.8, "c": 0.92}, "isotopically_pure_conductivity_W_per_m_K": 1.2, "conductivity_in_100_nm_grains_W_per_m_K": 1.0, "conductivity_by_axis_within_one_100_nm_grain_W_per_m_K": {"a": 0.8, "b": 1.5, "c": 0.81}, "frequency_below_which_heat_is_carried_in_100_nm_grains_cm-1": {"50%": 49, "90%": 173}, "percent_of_heat_by_the_lowest_three_branches_in_100_nm_grains": 34, "lattice_thermal_diffusivity_mm2_per_s": 0.64, "isochoric_heat_capacity_MJ_per_m3_K": 1.87, "heat_carriers": {"median_free_path_nm": 4.7, "median_speed_km_per_s": 1.5, "median_lifetime_ps": 3.4, "percent_of_heat_capacity_that_carries_half_the_heat": 3.1}, "frequency_below_which_heat_is_carried_cm-1": {"50%": 42, "90%": 162}, "percent_of_heat_by_frequency_cm-1": {"0 to 50": 58, "50 to 100": 24, "100 to 150": 6, "150 to 200": 5, "200 to 250": 0, "250 to 300": 0, "300 to 350": 5, "over 350": 2}, "percent_of_heat_by_branch": {"1": 13, "2": 21, "3": 8, "4": 4, "5": 6, "6": 3, "7 to 48": 45}, "modes_that_carry_the_most_heat": [{"branch": 2, "at": "q = (0, 1/15, 0)", "equivalent_wavevectors": 2, "frequency_cm-1": 10, "speed_km_per_s": 1.8, "lifetime_ps": 150, "percent_of_heat": 4.5}, {"branch": 1, "at": "q = (0, 1/15, 1/3)", "equivalent_wavevectors": 4, "frequency_cm-1": 16, "speed_km_per_s": 1.6, "lifetime_ps": 43, "percent_of_heat": 2.4}, {"branch": 2, "at": "q = (0, 1/15, 1/3)", "equivalent_wavevectors": 4, "frequency_cm-1": 19, "speed_km_per_s": 1.9, "lifetime_ps": 27, "percent_of_heat": 2.3}, {"branch": 2, "at": "q = (1/9, 0, 0)", "equivalent_wavevectors": 2, "frequency_cm-1": 10, "speed_km_per_s": 1.5, "lifetime_ps": 82, "percent_of_heat": 2.0}, {"branch": 3, "at": "q = (0, 1/15, 0)", "equivalent_wavevectors": 2, "frequency_cm-1": 25, "speed_km_per_s": 4.0, "lifetime_ps": 12, "percent_of_heat": 1.9}, {"branch": 2, "at": "q = (0, 0, 1/3)", "equivalent_wavevectors": 2, "frequency_cm-1": 13, "speed_km_per_s": 1.7, "lifetime_ps": 42, "percent_of_heat": 1.8}, {"branch": 3, "at": "q = (1/9, 0, 0)", "equivalent_wavevectors": 2, "frequency_cm-1": 18, "speed_km_per_s": 2.9, "lifetime_ps": 19, "percent_of_heat": 1.6}, {"branch": 2, "at": "q = (1/9, 1/15, 0)", "equivalent_wavevectors": 4, "frequency_cm-1": 13, "speed_km_per_s": 1.5, "lifetime_ps": 36, "percent_of_heat": 1.5}], "heat_capacity_weighted_anharmonic_linewidth_percent_of_frequency": 4.9, "cubic_forces_at_classical_thermal_displacements_percent_of_harmonic": 26, "four_phonon_percent_of_heat_carrying_phonons_scattering": 21, "tunnelling_percent_of_conductivity": 16}, "ground_state": {"method": "r²SCAN", "program": "dft", "energy_above_hull_meV_per_atom": 115, "magnetic_order": "none"}, "notes_on_the_results": {"notes": ["The conductivity would be 29% higher without four-phonon scattering, and 2% lower in the relaxation-time approximation.", "Our own correction for the longest sound waves, which phono3py's mesh samples poorly, gives 8% of the conductivity.", "The grains' walls are taken to scatter every phonon. The conductivity in grains includes 0.20 W/(m K) of tunnelling, which was calculated again with the walls' scattering added to the modes' widths. The values by axis within one grain include tunnelling.", "Tunnelling isn't calculated again for the mean values without four-phonon scattering and with one isotope of each element, but is held at 0.20 W/(m K).", "By the fitted force constants, the lowest optical mode at Γ is 24 cm⁻¹, moving the atoms mostly along b, with 68% of its kinetic energy on Cd (40% on Cd2 and 28% on Cd1) and 23% on Se; and the lowest mode of the waves that double the cell, at q = (0, 0, 1/2), is 13 cm⁻¹, moving the atoms mostly along b, with 70% of its kinetic energy on Cd (36% on Cd2 and 34% on Cd1) and 24% on Se. Under 40 cm⁻¹ the fit can be off by tens of cm⁻¹, and can hide a weak instability. A mode can be low because its atoms are heavy, so these shares needn't show which atom is held most loosely.", "At 300 K its phonons are strongly damped. Heat then also shifts their frequencies, which is left out, and can change the value by a third or more.", "A separate calculation of its harmonic spectrum, by frozen waves, found no imaginary mode at its own wavevectors.", "The remaining notes are on the crystal's structure and ground state.", "Another structure of this formula, one from Alexandria in space group I-42d, lies 31 meV per atom below the crystal.", "The ground state's bands, in r²SCAN, touch or overlap only slightly, and that functional can close a real gap."]}, "run_times": {"this_property": ["Drawing of randomly displaced supercells: 3 s on 4 vCPUs (AMD EPYC).", "r²SCAN single point, 90 runs: from 22 s (48 atoms, 24 k-points) to 4.1 min (80 atoms, 16 k-points) on 16 vCPUs, summing to 1.8 h.", "phono3py and FourPhonon, phonon Boltzmann transport with three-phonon scattering and randomly sampled four-phonon processes, after a fit of force constants to given forces (16 atoms, 405 three-phonon q-points): 3.5 min on 16 vCPUs (AMD EPYC).", "Together these used 30 vCPU-hours."]}}